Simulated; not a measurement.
{"formula": "Rh4AsP", "space_group": "R-3m", "property": "electric field gradients and quadrupole couplings", "method": {"name": "r²SCAN", "program": "dft", "known_error": "In our tests on 74 crystals, 83 quadrupole couplings of various elements lay typically 10% from the measured ones, and within 25% four times in five, though small ones can be far off."}, "notes": ["The gradients are for atoms at rest. Vzz is the tensor's principal value of largest size. A coupling is the size of eQVzz/h, for the isotope's tabulated quadrupole moment Q (Stone, IAEA, INDC(NDS)-0833, 2021). A site's number counts its element's sites in the structure's order."], "caution": "Some of these results are doubtful; see the notes after them.", "values": {"sites": {"Rh1": {"Vzz_1e21_V_per_m2": 1.11, "asymmetry": 0.0}, "Rh2": {"Vzz_1e21_V_per_m2": -0.88, "asymmetry": 0.0}, "As": {"Vzz_1e21_V_per_m2": 1.85, "asymmetry": 0.0, "Vzz_axis": "along c (towards a neighbouring Rh)", "isotope": "75As", "quadrupole_coupling_size_MHz": 13.9, "highest_NQR_line_MHz": 6.97}, "P": {"Vzz_1e21_V_per_m2": -0.97, "asymmetry": 0.0}}}, "structure": {"cell": {"a": 3.96, "c": 19.401}, "sites": [["Rh", "6c", 0, 0, 0.1278], ["Rh", "6c", 0, 0, 0.3782], ["As", "3a", 0, 0, 0], ["P", "3b", 0, 0, 0.5]], "relaxed_in": "r²SCAN", "starting_structure": "a calculated one from the Materials Project"}, "ground_state": {"method": "r²SCAN", "program": "dft", "energy_above_hull_meV_per_atom": 7, "magnetic_order": "none"}, "notes_on_the_results": {"notes": ["By Löwdin's projections, As's p orbital along the axis of Vzz holds 1.13 electrons, and the two across it 1.15 each on average. These counts move charge from anions to cations, so they compare only between sites with like neighbours, and to about 0.03 electron. In our tests an imbalance of under 0.2 electron followed the gradient poorly.", "At Rh1, Rh2 and P, a coarser mesh of k-points may change the gradient by up to a quarter, or by 0.04 × 10²¹ V/m² where it is small."]}, "run_times": {"this_property": ["r²SCAN single point with electric field gradients (6 atoms, 5,324 k-points): 12 s on 16 vCPUs (AMD EPYC).", "r²SCAN single point with electric field gradients (6 atoms, 2,048 k-points): 20 s on 4 vCPUs (AMD EPYC).", "r²SCAN single point (6 atoms, 1,323 k-points): 18 s on 4 vCPUs (AMD EPYC).", "Together these used 5.7 vCPU-minutes."]}}